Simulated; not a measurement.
{"formula": "Ca2Al2SiO7", "space_group": "P-42_1m", "property": "spin–orbit splittings at the band edges", "method": {"name": "r²SCAN with spin–orbit coupling", "program": "dft", "known_error": "In our tests on 11 semiconductors with no atom heavier than tellurium, r²SCAN's split-off energies were typically 5% under the measured ones (in Carrier and Wei, arXiv:cond-mat/0403409), while its gaps are usually too narrow, and its spin splittings have had only one test against measurement (Sakano et al., arXiv:1205.3005)."}, "notes": ["The bands, and so the gap, were made self-consistent with spin–orbit coupling, with no atom moved.", "The remaining notes are on the crystal's structure and ground state.", "A real form can lie above another if it is made at high pressure or temperature. DFT can also misrank two forms, as r²SCAN puts rutile above anatase, and hcp Co above bcc.", "The gap in r²SCAN is typically 20 to 30% too narrow, by our tests."], "values": {"r²SCAN_gap_without_the_coupling_eV": 5.08, "r²SCAN_gap_with_the_coupling_eV": 5.08, "valence_top_at": "Z", "conduction_bottom_at": "Γ", "valence_spin_splitting_meV": 0, "valence_spin_splitting_coefficient_α_eV_Å": "under 0.05", "conduction_spin_splitting_meV": 0, "conduction_spin_splitting_coefficient_α_eV_Å": "under 0.05"}, "measured": ["Measured: optical gap 5.74 eV (tetragonal, powder, host absorption edge, undoped, diffuse reflectance)."], "structure": {"cell": {"a": 7.605, "c": 5.121}, "sites": [["Ca", "4e", 0.1555, 0.6555, 0.4847], ["Al", "4e", 0.3556, 0.8556, 0.0262], ["Si", "2a", 0, 0, 0], ["O", "2c", 0, 0.5, 0.822], ["O", "4e", 0.3549, 0.8549, 0.6915], ["O", "8f", 0.0932, 0.151, 0.8213]], "relaxed_in": "r²SCAN", "starting_structure": "a calculated one from the Alexandria database"}, "ground_state": {"method": "r²SCAN", "program": "dft", "energy_above_hull_meV_per_atom": 23, "magnetic_order": "none"}, "notes_on_the_results": {"notes": ["Without the coupling, neither edge is a threefold level that lies clear of the other bands, so no split-off energy is given.", "Spins at the valence edge: the band's two branches lie within 1 meV of each other. Near Z they have no splitting that is linear in k, or one with a coefficient under 0.05 eV Å.", "Spins at the conduction edge: the band's two branches lie within 1 meV of each other. Near Γ they have no splitting that is linear in k, or one with a coefficient under 0.05 eV Å.", "The remaining notes are on the crystal's structure and ground state.", "The crystal lies 23 meV per atom above another structure of this formula, one from the Materials Project in space group P2_1."]}, "run_times": {"this_property": ["r²SCAN+SOC single point with band energies (24 atoms, 45 k-points, with a search for the band edges over many further k-points): 60 s on 16 vCPUs (AMD EPYC)."]}}